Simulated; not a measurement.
{"formula": "CeAl(BO3)2", "space_group": "R-3", "property": "band gap", "method": {"name": "HSE06, without phonons or spin–orbit coupling", "program": "dft", "known_error": "We have no test on such magnets, and in our tests on 44 magnetic insulators of 3d metals HSE06 missed the measured gap by 0.7 eV on average."}, "notes": ["Coordinates of k are in the reciprocal axes of the conventional cell.", "The remaining notes are on the crystal's structure and ground state.", "r²SCAN+U can choose the wrong magnetic order, or give one to a crystal that really has none."], "caution": "The crystal's structure or ground state is in some doubt; see the notes after the results.", "values": {"band_gap_eV": 4.57, "gap_type": "direct", "valence_top_at": "Γ", "conduction_bottom_at": "Γ", "least_direct_gap_eV": 4.57, "sizes_of_the_largest_moments_within_atomic_spheres_μB": {"Ce": 0.95}}, "structure": {"cell": {"a": 4.785, "c": 15.755}, "sites": [["Ce", "3a", 0, 0, 0], ["Al", "3b", 0, 0, 0.5], ["B", "6c", 0, 0, 0.2345], ["O", "18f", 0.021, 0.415, 0.9049]], "relaxed_in": "r²SCAN+U (U = 1 eV on Ce)", "starting_structure": "a calculated one from the Alexandria database"}, "ground_state": {"method": "r²SCAN+U", "program": "dft", "energy_above_hull_meV_per_atom": 7, "band_gap_eV": 2.03, "magnetic_order": "ferromagnetic", "kind_of_order_is_decided_in_this_method": false}, "notes_on_the_results": {"notes": ["Both edges belong to the majority spin.", "The valence bands are as high at the zone-boundary point k = (0, 0, 1.5), to within 0.01 eV.", "The remaining notes are on the crystal's structure and ground state.", "The magnetic order is undecided, since the lowest states are too close to rank with confidence.", "The gap depends on the order: in r²SCAN+U and on the same k-points, another state, with opposed spins and no net moment, has a gap that is 0.10 eV wider."]}, "run_times": {"this_property": ["HSE06 single point with band energies (10 atoms, 81 k-points, bands at 3 k-points, spin-polarised): 3.9 min on 16 vCPUs (Intel Xeon)."]}}